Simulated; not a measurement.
{"material": "amorphous La₄₉Al₂₃Zr₁₆Sc₁₂ oxide", "nominal_atomic_percent": {"Al": 8.91, "La": 18.99, "O": 61.24, "Sc": 4.65, "Zr": 6.2}, "how_its_cells_were_made": "The learned potential PET-MAD-S 1.6 cooled 6 melts of about 98 atoms (starting temperature 3700 to 4300 K) at 81 to 95 K/ps, with its pressure corrected to DFT's, to 45% of their starting temperature, and then to 300 K in a few ps. VASP, in r²SCAN+rVV10 without spin, then relaxed each glass's atoms and volume at 0 K. Springs kept the hot anions from pairing. So fast a quench leaves more disorder than a real glass has, and the composition may really crystallise or unmix.", "cell": "Number 2 of 6. One cell's values scatter about the glass's.", "atoms_in_the_cell": {"Al": 9, "La": 18, "O": 60, "Sc": 5, "Zr": 6}, "structure": {"method": "A learned potential's quench, last relaxed in r²SCAN+rVV10 by our DFT code.", "cubic_cell_side_angstrom": 11.044, "positions_angstrom": {"Al": [[8.36, 5.79, 8.16], [6.85, 6.61, 2.3], [5.61, 5.3, 9.73], [1.77, 3.16, 6.74], [10.43, 5.38, 5.4], [10.98, 1.56, 9.0], [5.5, 8.77, 0.32], [6.5, 0.04, 6.29], [3.78, 7.15, 2.77]], "La": [[4.34, 2.02, 4.76], [0.42, 7.97, 7.7], [5.12, 1.55, 0.77], [3.45, 10.41, 8.5], [8.96, 2.88, 6.56], [9.04, 7.56, 11.0], [8.15, 3.54, 0.12], [2.54, 10.26, 2.62], [8.65, 8.36, 5.03], [6.08, 9.96, 3.15], [0.97, 2.47, 1.82], [8.21, 11.0, 0.25], [0.64, 0.24, 5.86], [5.97, 5.55, 5.63], [5.91, 2.39, 8.3], [10.98, 4.74, 9.24], [2.56, 7.38, 10.9], [7.68, 2.8, 3.55]], "O": [[3.02, 3.22, 0.55], [0.09, 2.36, 7.43], [7.44, 1.67, 1.65], [9.76, 5.05, 7.08], [9.55, 1.28, 4.71], [0.78, 4.2, 5.66], [2.23, 3.7, 8.41], [7.48, 6.75, 6.93], [2.78, 3.64, 3.33], [1.59, 6.29, 8.99], [1.35, 0.55, 9.04], [9.06, 4.61, 4.53], [9.55, 7.27, 2.43], [10.45, 7.16, 5.53], [10.43, 0.37, 1.16], [2.16, 0.54, 0.61], [4.34, 9.46, 4.59], [2.32, 7.96, 3.7], [10.0, 9.74, 6.9], [3.33, 4.22, 6.09], [4.77, 8.66, 9.77], [9.42, 0.93, 9.19], [6.95, 1.62, 10.16], [7.69, 0.91, 7.27], [4.14, 8.5, 1.58], [2.1, 6.56, 6.38], [10.83, 9.55, 4.05], [1.79, 9.04, 9.57], [6.88, 7.89, 1.04], [4.58, 7.35, 7.11], [6.99, 6.4, 9.47], [4.04, 6.38, 4.43], [0.93, 8.76, 1.27], [0.39, 5.69, 3.65], [4.98, 0.55, 6.97], [7.08, 9.47, 6.75], [1.04, 0.81, 3.51], [6.52, 0.62, 4.64], [7.46, 9.25, 9.43], [5.92, 10.4, 0.77], [4.31, 0.63, 2.83], [5.72, 4.09, 11.02], [2.68, 5.95, 2.0], [7.73, 5.11, 2.01], [5.17, 6.16, 2.11], [5.24, 4.71, 8.06], [8.39, 10.06, 2.76], [4.0, 5.93, 9.86], [10.02, 5.35, 0.3], [5.37, 3.3, 2.86], [9.66, 6.79, 8.91], [9.82, 3.18, 2.12], [6.53, 3.29, 5.79], [8.17, 4.06, 8.77], [4.13, 1.39, 9.55], [2.12, 9.46, 6.61], [0.33, 2.66, 10.33], [2.4, 1.65, 6.13], [6.87, 7.32, 3.93], [10.01, 9.52, 9.93]], "Sc": [[6.3, 8.02, 8.26], [0.68, 10.25, 10.83], [0.31, 7.8, 3.1], [2.4, 2.2, 9.99], [9.73, 5.2, 2.48]], "Zr": [[2.23, 5.21, 4.47], [8.67, 10.33, 8.23], [3.25, 5.54, 7.89], [4.14, 4.42, 1.75], [10.01, 0.1, 3.12], [3.34, 8.14, 5.62]]}}, "density": {"method": "The volume that VASP's r²SCAN+rVV10 gave after the learned potential's quench.", "known_error": "It was 4% from the measured density (root mean square) in 45 oxide glasses and dense films.", "g_per_cm3": 5.52}, "thermal_conductivity": {"method": "Calculated by the harmonic theory of Allen and Feldman, in r²SCAN+rVV10 without spin, by our plane-wave PAW DFT code. That relaxed the cell's atoms again at its volume, to 0.003 eV/Å, and found its force constants by perturbation theory, at 500 eV and Γ. They were interpolated to 4×4×4 wavevectors, with the long-ranged forces of the Born charges. A mode's diffusivity sums its couplings to the others by the heat flux, and we gave that sum's delta function a Gaussian's standard deviation of 1 meV, which is four spacings of the lower half of the modes. The modes have Bose–Einstein statistics, and the structure is frozen at every temperature. Anharmonicity, the long free paths of sound waves, any electrons' heat and a film's interfaces are left out.", "known_error": "It usually reads low, and it failed its check on films. For about 55 bulk oxide glasses at room temperature, it gave a median 0.8 of the measured value, and 0.65 to 1.1 for eight in ten. About a quarter of those were measured as diffusivities, which we multiplied by our own heat capacities. For 19 oxide and nitride films the median was 0.8 too, but that range was 0.5 to 1.6, and it predicted the changes between one laboratory's films no better than assuming none. In–Zn and In–Ga–Zn oxides read 0.45 to 0.75, and no oxide of Hf or Zr could be checked. Other temperatures are nearly unchecked, and the cold values can be much lower still, as Si₃N₄'s was at 100 K.", "at_300_k_w_per_m_k": 0.857, "along_x_y_and_z_at_300_k_w_per_m_k": [0.901, 0.85, 0.819], "by_temperature_w_per_m_k": {"100 K": 0.425, "150 K": 0.596, "200 K": 0.717, "250 K": 0.8, "300 K": 0.857, "400 K": 0.926, "500 K": 0.963, "600 K": 0.985}}, "dielectric_response": {"method": "Perturbation theory in r²SCAN+rVV10 by our DFT code, on a shifted 2×2×2 mesh, with the ions' part from the harmonic modes at Γ. One soft mode can dominate that part in a cell.", "known_error": "These weren't themselves checked against measurements. In 356 oxide cells both constants were a median 2% above those of a method in VASP, whose static constant erred by about 25% against measured oxides. That one was 1.6 to 1.8 times too high for five of nine films with much La or Zr, and only 0.4 to 0.6 of the four highest measured constants, those of Nb₂O₅, SrTa₂O₆, LaLuO₃ and a bismuth borate.", "electronic_dielectric_constant": 4.16, "static_dielectric_constant": 23.5, "mean_born_charges_e": {"Al": 2.79, "La": 4.12, "O": -2.45, "Sc": 3.77, "Zr": 4.76}}, "run_times": ["r²SCAN+rVV10 relaxation, perturbation theory with a field and Allen–Feldman sums in our DFT code (98 atoms): 523 s on 16 vCPUs (AMD EPYC)."]}